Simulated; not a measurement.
{"formula": "Hf3NiIr2GaAl2", "space_group": "Amm2", "property": "orbital make-up of the electronic states", "method": {"name": "r²SCAN, with Löwdin's projections of the states", "program": "our DFT code", "known_error": "In our tests on 61 crystals, our DFT code and VASP agreed within 0.05 eV on a centre and 1 point on a share nine times in ten, but another choice of orbitals often changes a share by 10 to 60% of itself, and typically moves a centre by 0.1 eV, or by 0.3 for an early metal's d and 0.7 for a metal's p."}, "notes": ["Our DFT code projects the states on free atoms' orbitals, made orthogonal by Löwdin's method, and our own script averages over energy, so counts and shares are approximate.", "A shell's centre is the mean energy of the middle 80% of its filled states, over all its element's atoms, and its marks are the means around their 10% and 90% points. Its count includes its share of the bonds, so a formally empty shell has one too.", "Energies are from the Fermi level, and states are counted down to −12 eV, or −17 for Hf 5d, Ga 4s, Ga 4p and Al 3p. A shell may have gaps between its marks, so its centre is a mean and needn't be a level. Weight in a distant band can pull a mark far out, and the centre too.", "Densities of states are of both spins, and are converged to about 5%, except beside narrow peaks and in dips. Those at the Fermi level are averaged over about 0.1 eV, so beside a steep edge they take in its tail.", "The rest of the states lies in shells that aren't named, such as most elements' outer s, or in no orbital, as between the atoms. Most metals' empty p shells aren't projected on, so their neighbours' counts and shares take in part of that weight.", "These states are calculated without spin–orbit coupling, which would split Hf 5d and Ir 5d."], "values": {"filled_shells": {"Hf 5d": {"electrons_per_atom": 3.0, "centre_eV": -2.92, "lower_mark_eV": -5.9, "upper_mark_eV": -0.5}, "Ni 3d": {"electrons_per_atom": 8.9, "centre_eV": -2.2, "lower_mark_eV": -3.3, "upper_mark_eV": -1.0}, "Ir 5d": {"electrons_per_atom": 7.9, "centre_eV": -3.37, "lower_mark_eV": -4.9, "upper_mark_eV": -1.8}, "Ga 4s": {"electrons_per_atom": 1.1, "centre_eV": -7.05, "lower_mark_eV": -9.3, "upper_mark_eV": -2.7}, "Ga 4p": {"electrons_per_atom": 2.5, "centre_eV": -3.23, "lower_mark_eV": -6.9, "upper_mark_eV": -0.5}, "Al 3p": {"electrons_per_atom": 2.4, "centre_eV": -3.25, "lower_mark_eV": -6.8, "upper_mark_eV": -0.5}}, "states_at_the_fermi_level_per_eV_per_atom": 0.27, "mean_states_per_eV_per_atom_in_ranges_from_the_fermi_level": {"−1.5 to 0 eV": 0.61, "−0.3 to 0 eV": 0.53, "0 to 0.3 eV": 0.2, "0 to 1.5 eV": 0.42}, "shares_at_the_fermi_level_percent": {"Hf 5d": 40, "Ir 5d": 19, "Al 3p": 16, "Ga 4p": 8, "Ni 3d": 8, "the rest": 7}, "states_at_the_fermi_level_per_eV_per_atom_of_its_element": {"Hf 5d": 0.33, "Ni 3d": 0.2, "Ir 5d": 0.23, "Ga 4s": 0.009, "Ga 4p": 0.21, "Al 3p": 0.2}}, "structure": {"cell": {"a": 3.234, "b": 12.514, "c": 7.277}, "sites": [["Hf", "2a", 0, 0, 0], ["Hf", "4d", 0, 0.1952, 0.4051], ["Ni", "2a", 0, 0, 0.602], ["Ir", "4e", 0.5, 0.1689, 0.099], ["Ga", "2b", 0.5, 0, 0.3443], ["Al", "4e", 0.5, 0.1272, 0.7319]], "relaxed_in": "r²SCAN", "starting_structure": "a calculated one from the Open Quantum Materials Database"}, "ground_state": {"method": "r²SCAN", "program": "our DFT code", "energy_above_hull_meV_per_atom": 10, "magnetic_order": "none"}, "notes_on_the_results": {"notes": ["Within 1.5 eV of the Fermi level the density of states, per eV and atom and averaged over about 0.1 eV, is highest (0.87) at +1.35 eV. Within 1.5 eV of the Fermi level it is lowest (0.20) at +0.15 eV."]}, "run_times": {"this_property": ["Our DFT code, r²SCAN single point with density of states (9 atoms, 396 k-points, 2,420-point k-mesh for the density of states): 59 s on 16 vCPUs (AMD EPYC)."]}}